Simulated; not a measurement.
{"property": "capture of carriers at a defect's level", "host": "hexagonal La₂O₃", "formula": "La2O3", "space_group": "P-3m1", "defect": "C on a site of La", "symbol": "C_La", "level": "(0/-1)", "method": "Every value is calculated by DFT, and not measured, in our plane-wave PAW DFT code. Each is under its method's name: the screened hybrid HSE06; DD-r²SCAN, which is r²SCAN with a share of 1/ε∞ = 0.225 of unscreened exact exchange; the middle-range hybrid HISS; or plain r²SCAN, whose gap is too narrow. The cell has 120 sites, on r²SCAN's lattice, with one mean-value k-point and smooth cutoffs centred on 510 eV (HSE06 and HISS) and 540 eV (DD-r²SCAN and r²SCAN). Each charge's start came from a search of many sites, shapes and spins in r²SCAN and HSE06, on an earlier build. HSE06 relaxed those starts. To find two states that a downhill path joins, one charge's structure is then given the other charge and relaxed. Each method relaxed both states at those spins, and followed each along the line through the minima, with closed shells kept unpolarised. Lower electronic states were searched for at both minima's structures, and not at the other points. The points take a looser SCF tolerance than the default, which moved a test's energy by under 0.2 meV. Where the carrier leaves its orbital on the defect, the difference of the two curves is extended as a straight line. Levels have Kumagai and Oba's correction (Phys. Rev. B 89, 195205), and count from that method's own band edges. The ions beyond the cell are added, as a second vibration that a point charge displaces, to the relaxation energies, Huang–Rhys factors, light, barriers and cross-sections. Cross-sections follow Alkauskas, Yan and Van de Walle (Phys. Rev. B 90, 075202), on each method's anharmonic curves. All take HSE06's electron–phonon coupling with the bands within 26 meV of the edge, uncorrected for the cell's charge, and a point charge's Sommerfeld factor at HSE06's harmonic mean mass. That analysis is by our own code. There is no spin–orbit coupling, dispersion term, vibrational entropy or narrowing of the gap by vibrations.", "lab_check": {"result": "This kind missed most of the marks that were set before it was compared with measurements. Only its levels passed. The figures are HSE06's, mostly for Si, Ge and GaN, and no gate oxide or silicon nitride was checked.", "levels": "Passed in HSE06 and DD-r²SCAN, and missed in the other two. 55 of 57 were found, and missed by 0.13 eV on average (10% of the gap), and by up to 0.67. DD-r²SCAN's missed by 0.13, HISS's by 0.18 and r²SCAN's by 0.28. Differences within a host missed by 0.14 eV, which is 90% of their mean size, though those over 0.2 eV had the right sign in 93% of pairs. The only three in oxides (Ga₂O₃ and ZnO) were all about 0.4 eV too shallow (34 to 71% of their depth). HSE06's gaps of GaN and AlN are 8% too narrow, and the other hybrids' 5 to 16% too wide. Oxides' gaps may be further off.", "relaxation_energies": "Missed. 20 were too large by 0.17 eV on average (53% of the measured mean), as an offset and not a factor, and the other hybrids' were larger still. In GaN about 0.07 eV of that comes from how the measured ones are defined. Changes within a host were good to 28%, and those over 0.1 eV had the right sign in 96% of pairs. Ten phonon energies were 37% too low, largely as they leave out the ions beyond the cell.", "light": "Missed. All 16 energies were too low, by 0.45 eV on average (17%; DD-r²SCAN's missed by 12% and HISS's by 11%) and by up to 1.3 in ZnO, though changes over 0.2 eV within a host all had the right sign. Ten widths in GaN were within 11% on average, but their order was unreliable.", "cross_sections": "Missed badly. 30 of 44 got a value. The 16 that release under three times their relaxation energy were off by a median factor of 10, and by up to 10⁵. The other 14 were off by a median factor of about 6,000, and by up to 10¹⁰ or more, nearly all too low, as were all 7 at attractive centres.", "barriers": "Missed. The cross-sections' own had a value for only 11, which missed by 0.02 eV on average, or as much as their size. Of the 16 classical barriers on the curves, 8 were under 0.1 eV, and the rest were 0.12 to 2.3 eV. So a high barrier or a small cross-section here doesn't show that the real capture is slow."}, "known_error": "A random sample, of 69 levels of 25 defects, was repeated in HSE06 in a cell about twice as large, at one k-point. In gaps over 2 eV the levels moved by 0.3% of the gap on average, the relaxation energies by 1.5% of their mean and the barriers by 5% of theirs. In narrower gaps those were 1.3%, 7% and 27%, the last mostly in a few cases. Cross-sections typically moved under twofold, but at worst by over 10⁵ (in Ge). By the later, fuller set of those repeats, about one in nine distances between the minima, and one in seven Huang–Rhys factors, moved by 10% or more. Searching 26 crossings in all coordinates changed their barriers by about 20% of their mean, and lowered 5 by over 0.1 eV. In a small cell, VASP's HSE06 repeated 172 sums of the two relaxation energies to 0.3% of their mean in the wider gaps, and to 0.5% in the narrower. In one more it ended in another electronic state, and was 55% higher. A barrier that rests on an extended curve is rough. Searching 61 defects again, with three times the random moves, found a lower state at 7 of their 183 stable charges (4%).", "definitions": "Q is the mass-weighted distance along the straight line from the higher charge's minimum (x = 0) to the lower's (x = 1). A charge's relaxation energy is its energy at the other's structure above its own minimum. Its phonon energy is from the cell's curvature along Q about that minimum, and its Huang–Rhys factor counts the phonons in its relaxation. A barrier on the curves is the least classical energy at which the two states meet, with the carrier at its band's edge. Tunnelling or a crossing off the line can make a real activation energy far lower, and a repulsive centre's field adds to it. Marcus's is (released − λ)²/4λ, for the mean relaxation energy λ, where the two are within twofold. A capture is inverted if it releases more than the final charge's relaxation energy. Light's energies are vertical ones, between the level and that band's edge. They're given where they lie in the gap and both charges keep the carrier on the defect, and don't show that it glows. A width is at half height, for a Gaussian. It takes one vibration along the line for all those in the cell, and so is narrower than they would give wherever soft and stiff ones both take part. A cross-section is for direct capture by many phonons alone, into one final structure, and is the coefficient over √(3kT/m), with the density-of-states mass. It leaves out capture through excited or hydrogen-like states, other vibrations, Auger capture and light, so a real one can be far larger. The carrier is taken to be in its band, though many oxides trap holes by themselves. A host's atom between the sites, with an empty site beside it, has sometimes just swung aside by about 1 Å, with its bonds whole. A small v is a vacancy.", "notes_with_values_in_HSE06_unless_they_name_another_method": ["In this host HSE06 traps a hole with no defect, about 0.29 eV from its band's edge. So a defect binds one only by as much as its level is deeper than that.", "Some of these results are doubtful; see the notes after them."], "band_gap_eV": {"HSE06": 5.24, "DD-r²SCAN": 6.03, "HISS": 5.89, "r²SCAN": 4.23}, "level_above_valence_band_eV": {"HSE06": 2.63, "DD-r²SCAN": 3.14, "HISS": 3.19, "r²SCAN": 1.96}, "distance_between_the_minima_u½Å": {"HSE06": 5.91, "DD-r²SCAN": 5.55, "HISS": 5.61, "r²SCAN": 5.5}, "longest_move_of_an_atom_Å": {"HSE06": 0.89, "DD-r²SCAN": 0.87, "HISS": 0.87, "r²SCAN": 0.88}, "part_of_each_relaxation_energy_from_ions_beyond_the_cell_eV": 0.31, "states": [{"charge": 0, "net_spin_μB": 1, "structure_in_HSE06": "One C lies between the sites, with 2 O at 1.23 to 1.25 Å and 1 La at 3.12 Å. A 7-fold site of La is empty, 1.06 Å from the C.", "relaxation_energy_eV": {"HSE06": 1.89, "DD-r²SCAN": 1.98, "HISS": 2.1, "r²SCAN": 1.64}, "phonon_energy_meV": {"HSE06": 31, "DD-r²SCAN": 33, "HISS": 33, "r²SCAN": 33}, "Huang_Rhys_factor": {"HSE06": 56.0, "DD-r²SCAN": 55.0, "HISS": 59.0, "r²SCAN": 45.0}}, {"charge": -1, "net_spin_μB": 0, "structure_in_HSE06": "One C lies between the sites, with 2 O at 1.30 to 1.31 Å and 3 La at 2.82 to 3.20 Å. A 7-fold site of La is empty, 1.67 Å from the C.", "relaxation_energy_eV": {"HSE06": 1.94, "DD-r²SCAN": 1.98, "HISS": 2.06, "r²SCAN": 1.8}, "phonon_energy_meV": {"HSE06": 44, "DD-r²SCAN": 47, "HISS": 47, "r²SCAN": 47}, "Huang_Rhys_factor": {"HSE06": 42.0, "DD-r²SCAN": 40.0, "HISS": 42.0, "r²SCAN": 37.0}}], "electron_capture": {"reaction": "C_La(0) + e⁻ → C_La(-1)", "centre": "neutral", "energy_released_eV": {"HSE06": 2.61, "DD-r²SCAN": 2.89, "HISS": 2.71, "r²SCAN": 2.27}, "barrier_on_the_curves_eV": {"HSE06": "not found, as the level stops moving", "DD-r²SCAN": "not found, as the level stops moving", "HISS": "not found, as the level stops moving", "r²SCAN": "not found, as the level stops moving"}, "Marcus's_barrier_eV": {"HSE06": 0.06, "DD-r²SCAN": 0.1, "HISS": 0.05, "r²SCAN": 0.04}, "emitted_light_eV": {"HSE06": 0.66, "DD-r²SCAN": 0.91, "HISS": 0.65, "r²SCAN": 0.46}, "absorbed_light_that_frees_the_carrier_eV": {"HSE06": 4.49, "DD-r²SCAN": 4.87, "HISS": 4.81, "r²SCAN": 3.9}, "no_cross_section": "The curves give none."}, "hole_capture": {"reaction": "C_La(-1) + h⁺ → C_La(0)", "centre": "attractive", "energy_released_eV": {"HSE06": 2.63, "DD-r²SCAN": 3.14, "HISS": 3.19, "r²SCAN": 1.96}, "barrier_rests_on_an_extended_curve_in": "DD-r²SCAN and r²SCAN", "barrier_on_the_curves_eV": {"r²SCAN": 0.04}, "Marcus's_barrier_eV": {"HSE06": 0.07, "DD-r²SCAN": 0.17, "HISS": 0.15, "r²SCAN": 0.01}, "emitted_light_eV": {"HSE06": 0.75, "DD-r²SCAN": 1.16, "HISS": 1.08, "r²SCAN": 0.32}, "its_width_at_0_K_eV": {"HSE06": 0.54, "DD-r²SCAN": 0.58, "HISS": 0.61}, "absorbed_light_that_frees_the_carrier_eV": {"HSE06": 4.57, "DD-r²SCAN": 5.13, "HISS": 5.24, "r²SCAN": 3.76}, "doubts_on_the_cross_section": "In HSE06, DD-r²SCAN, HISS and r²SCAN the curves cross close to the minimum at which the coupling was taken, where a coupling that is linear in the move vanishes, so the cross-section may be off tenfold or more, mostly by being too small. An attractive centre often captures much faster through its hydrogen-like states.", "direct_multiphonon_cross_section_at_300_K_cm²": {"HSE06": 1.2e-16, "DD-r²SCAN": 2.7e-18, "HISS": 1.4e-17, "r²SCAN": 7e-16}, "its_range_among_the_hybrids_in_decades": 1.6, "in_HSE06": {"coupling_eV_per_u½Å": 0.024, "coupling_taken_at": "C_La(-1)", "Sommerfeld_factor_at_300_K": 8.5, "coefficient_at_300_K_cm³_per_s": 9.3e-10, "cross_section_cm²": {"150 K": 1.1e-16, "450 K": 1.7e-16}, "its_activation_energy_near_300_K_eV": 0.02}}, "agreement_between_methods": {"the_level_lies": {"in the gap's upper half": "HSE06, DD-r²SCAN and HISS", "in the gap's lower half": "r²SCAN"}, "the_electron's_capture_is": {"inverted": "HSE06, DD-r²SCAN, HISS and r²SCAN"}, "the_hole's_capture_is": {"inverted": "HSE06, DD-r²SCAN, HISS and r²SCAN"}, "range_of_λ_among_the_hybrids_as_percent_of_its_mean": 8}, "atoms_in_HSE06": {"orbital_that_takes_the_carrier": "By Löwdin's projections at x = 0.5 and one k-point, which can make like atoms differ, it has 49% on C1 (mostly p), 11% on O1 (mostly p), 9% on O2 (mostly p) and 6% on La1 (mostly s), and 1% on the half of the atoms that is furthest from the defect.", "bonds_and_near_distances_that_change_most_Å_from_0_to_-1": ["La4–C1 3.672 → 2.867", "La1–C1 3.117 → 2.819", "La2–C1 3.469 → 3.203", "La4–O8 2.545 → 2.793", "La1–O1 2.935 → 2.722", "La5–O9 2.820 → 3.000"], "columns": "atom | place at x = 0, in Å from the defect's middle | move to x = 1, in Å | moments at x = 0 and 1, in μB | Bader charges likewise", "nearest_atoms": ["C1 | 0.00 -0.27 -0.46 | 0.74 -0.43 -0.23 | 0.58 0.00 | 1.77 1.15", "O1 | 0.00 -1.45 -0.10 | -0.05 -0.20 -0.19 | 0.16 0.00 | -1.32 -1.35", "O2 | 0.00 0.15 -1.64 | 0.20 -0.10 0.03 | 0.13 0.00 | -1.34 -1.35", "O3 | -2.17 1.51 -0.32 | 0.03 0.00 0.07 | 0.02 0.00 | -1.36 -1.36", "O4 | 2.17 1.51 -0.32 | 0.13 0.21 -0.02 | 0.02 0.00 | -1.36 -1.35", "O5 | 0.00 2.86 2.06 | 0.03 0.03 0.00 | 0.00 0.00 | -1.45 -1.45", "O6 | 2.29 -1.06 2.03 | -0.01 -0.01 0.04 | 0.00 0.00 | -1.44 -1.44", "O7 | -2.29 -1.06 2.04 | 0.03 -0.03 0.01 | 0.00 0.00 | -1.44 -1.45", "La1 | 0.00 -2.13 -2.95 | -0.05 -0.01 -0.02 | 0.02 0.00 | 2.12 2.12", "La2 | 2.06 1.46 -2.65 | -0.02 0.04 0.03 | 0.01 0.00 | 2.14 2.14", "La3 | -2.06 1.46 -2.65 | 0.11 -0.08 0.10 | 0.01 0.00 | 2.14 2.14", "La4 | 2.07 -3.14 0.53 | -0.08 0.11 -0.10 | 0.01 0.00 | 2.15 2.13", "La5 | 3.90 0.23 0.42 | -0.14 -0.03 -0.05 | 0.00 0.00 | 2.13 2.13", "O8 | 3.90 -4.23 1.92 | 0.06 -0.03 0.06 | 0.00 0.00 | -1.46 -1.47", "O9 | 5.95 -0.91 1.98 | 0.02 -0.06 0.04 | 0.00 0.00 | -1.47 -1.47"]}, "curves_in_HSE06": {"columns": "x | Q in u½Å | the cell's energy in eV above its own minimum, of C_La(0) | of C_La(-1). Brackets mark a point that the curve leaves out, as one charge's electrons are changing their state there or before it, and a dash one that wasn't obtained.", "points": ["-0.65 | -3.84 | 2.574 | 3.115", "-0.48 | -2.85 | 1.396 | 2.162", "-0.33 | -1.95 | 0.616 | 1.677", "-0.22 | -1.28 | 0.248 | 1.541", "0.00 | 0.00 | 0.000 | 1.636", "0.12 | 0.74 | 0.053 | 1.752", "0.25 | 1.48 | 0.163 | 1.782", "0.38 | 2.22 | 0.271 | 1.644", "0.50 | 2.96 | 0.364 | 1.324", "0.62 | 3.69 | 0.478 | 0.890", "0.75 | 4.43 | 0.682 | 0.451", "0.88 | 5.17 | 1.040 | 0.124", "1.00 | 5.91 | 1.577 | 0.000", "1.14 | 6.71 | 2.319 | 0.160", "1.26 | 7.45 | (3.035) | 0.602", "1.40 | 8.26 | – | 1.387", "1.55 | 9.16 | – | 2.570"]}, "host_crystal": {"primitive_cell_Å": ["3.9352 0.0000 0.0000", "-1.9676 3.4080 0.0000", "0.0000 0.0000 6.1270"], "supercell_matrix": [[2, 4, 0], [2, -2, 0], [-1, -2, -2]], "nearest_image_Å": 13.6, "means_over_directions_in_r²SCAN": {"optical_permittivity": 4.45, "static_permittivity": 26.2, "mean_longitudinal_optical_phonon_meV": 64}, "masses_of_one_band_and_valley_in_HSE06": {"electron": {"density_of_states": 1.0, "harmonic_mean": 1.0}, "hole": {"density_of_states": 2.3, "harmonic_mean": 1.9}}}, "notes_on_the_results": {"notes_with_values_in_HSE06_unless_they_name_another_method": ["This C_La(0) lies 0.70 eV above the lowest that was found at that charge, and so is metastable. The level between the two charges' lowest states is at 3.33 eV from the valence band's edge.", "In C_La(0), C has left its site.", "C_La(0) is never the lowest charge (a negative U), by at least 0.72 eV: +1 and -3 are equal at 4.01 eV from the valence band's edge.", "In C_La(-1), C has left its site.", "C_La(-1) is never the lowest charge (a negative U), by at least 0.04 eV: +1 and -3 are equal at 4.01 eV from the valence band's edge.", "In HSE06, DD-r²SCAN, HISS and r²SCAN the level stops moving along the line before it reaches the conduction band. An excited state, which an extended curve may follow, or other motions could still take it there, so this doesn't show that electrons are captured slowly.", "In HSE06, DD-r²SCAN, HISS and r²SCAN a curve has a hump between the minima, so the straight line is a poor path, and its barriers, phonon energies and cross-sections may be far off."]}, "run_times": ["HSE06 relaxation and search for lower electronic states in our DFT code, 4 runs (120 atoms): 22 to 37 s each on one H100.", "HSE06 in our DFT code: both charges' relaxations, the points of both curves, and the searches for lower electronic states (120 atoms): 195 s on one H100.", "HSE06 relaxation of the perfect supercell, and band edges in the primitive cell, in our DFT code (120 atoms): 19 s on one H200.", "HSE06 electron–phonon couplings with the band edges in our DFT code (120 atoms): 97 s on one H100.", "DD-r²SCAN in our DFT code: both charges' relaxations, the points of both curves, and the searches for lower electronic states (120 atoms): 238 s on one H100.", "DD-r²SCAN relaxation of the perfect supercell, and band edges in the primitive cell, in our DFT code (120 atoms): 19 s on one H200.", "HISS in our DFT code: both charges' relaxations, the points of both curves, and the searches for lower electronic states (120 atoms): 239 s on one H100.", "HISS relaxation of the perfect supercell, and band edges in the primitive cell, in our DFT code (120 atoms): 31 s on one H200.", "r²SCAN in our DFT code: both charges' relaxations, the points of both curves, and the searches for lower electronic states (120 atoms): 1,144 s on 32 vCPUs (AMD EPYC 9755).", "r²SCAN relaxation of the perfect supercell, and band edges in the primitive cell, in our DFT code (120 atoms): 18 s on 32 vCPUs (AMD EPYC)."]}